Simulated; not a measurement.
{"about": "The threshold displacement energy is the least kinetic energy that one atom of a crystal has to be given for a defect to be left behind. It decides which ions and electrons damage the crystal in plasma etching, ion implantation and electron microscopy, and it depends strongly on the direction of the kick.", "case": "O, bonded to 4 Hf, in HfO2 (monoclinic baddeleyite structure), kicked in one direction (random direction 2, along [1 0.07 0.37], 61° from pointing at a bonded neighbour)", "series": ["Displacing O, bonded to 4 Hf, in HfO2 (monoclinic baddeleyite structure), as the kick's direction (indexed in axes of about 5.1, 5.2 and 5.3 Å, with β = 99°) changes", "Displacing an atom X, bonded to 4 A, in crystals AX2 of the monoclinic baddeleyite structure, with the kick's direction fixed (random direction 2, along [1 0.07 0.37], 61° from pointing at a bonded neighbour), as the crystal changes"], "method": "Born–Oppenheimer molecular dynamics in r²SCAN, in VASP (plane waves to 400 eV, the PAW files Hf_pv, O_GW_new, the Γ point alone, no spin, and Gaussian smearing of 0.1 eV), in a cell of 192 atoms at the lattice constants of r²SCAN. One atom of the relaxed crystal is given the kick, and our own velocity Verlet integrator moves the atoms on VASP's forces. Friction on the half of the atoms that lie farthest from the kick stands in for the rest of the crystal. A trajectory ends once every atom is back on a site of its own element, though not necessarily its first one, or once the damage has stopped changing. What is left is then relaxed, and counts as damage if an atom is still out of place and the cell lies over 0.5 eV above the perfect one. The kick is raised in strides of 20%, or more while no atom gets far, and the first stride that leaves damage is halved. Where an atom first went over 1.8 bonds and came back, at under two thirds of the threshold, the kicks 9.5% on either side are tried too.", "limits": "The nuclei are classical and start at rest, with no thermal or zero-point motion, which would blur the threshold. The electrons stay in their lowest state without spin, so excited states and doping play no part. The cell as a whole is neutral, though a vacancy and an interstitial in it can take opposite charges. Damage counts as lasting if it's still there at the end, however small the barrier to its healing, so much of it may not survive at room temperature. A stronger kick doesn't always leave more damage, and a narrow window of damage can be missed between the kicks that were tried, or below them.", "tests_of_the_method": "The cell's size, the friction and the rules for ending a trajectory were tested without DFT, on 180 thresholds in eight classical models of Si, diamond, SiC, GaN, CdTe, quartz and MgO, against longer runs in cells of about 4,000 atoms with no friction, and with the damage relaxed in both. Of the thresholds for any damage, 60% were the same and 86% within 20%, but 8% differed by over a factor of 1.5, and those for a vacancy and an interstitial did about as well. In the same models a search in steps of 9.5% found a lower window of damage in a tenth of the cases, a median 30% lower. The PAW files' errors at short range are from two free atoms' energy in r²SCAN, in VASP at 400 eV, less that with all electrons, in PySCF. Of 24 relaxed vacancy–interstitial pairs that were drawn at random (in Al2O3, AlN, GaAs, Ge, MgO, Si3N4, SiC, SiGe, SiO2), and run for 0.5 ps at about 250 K, 24 lasted. ", "lab_check": "In oxides this method missed its check against measurements. It sets r²SCAN's least threshold for a vacancy and an interstitial, over 10 to 16 directions, against one study's least threshold for each atom, as measured by irradiation with electrons: Al in Al2O3, 16.4 against 18 eV (−9%, Radiation Effects 74, 181 (1983)); O in Al2O3, 21.6 against 76 eV (−72%, Radiation Effects 74, 181 (1983)); O in MgO, 19.7 against 49 eV (−60%, J. Chem. Phys. 90, 807 (1989)). Other measurements for O in Al2O3 run from 40 to 90 eV. The median error is 60%, against a pass mark of 25%. Of the 3 pairs whose measured values differ by a factor of 1.5 or more, 3 are in the right order, against a mark of 80%, and the error in their log ratios is 81% of those ratios' size, against a mark of 50%. That is 3 of the 6 atoms that were planned, and the rest were left out for their cost and their little use in chips. Our damage may be among any element and has to last only a picosecond or less, whereas a measurement is put down to one element, and sees only defects that last far longer. The cause of the miss isn't known. These lowest pairs were each run for 0.5 ps at about 280 K and at 890 K. That of O in Al2O3 healed in one of its two runs, but the next lowest, at 23.7 eV, lasted, as did the other two.", "crystal_in_r²SCAN": {"name": "HfO2 (monoclinic baddeleyite structure)", "axes_in_which_directions_are_indexed_Å": {"a": [5.091, 0.0, -0.01], "b": [0.0, 5.159, 0.0], "c": [-0.857, 0.0, 5.198]}, "volume_per_atom_Å³": 11.37, "masses_Da": {"Hf": 178.49, "O": 16.0}, "shortest_distance_between_the_supercell's_images_Å": 13.4, "the_struck_atom's_bonds_Å": {"Hf": [2.13, 2.15, 2.23, 2.24]}, "the_struck_atom's_Bader_charge": -1.35, "mean_Bader_charges": {"Hf": 2.63, "O": -1.32}}, "direction": {"name": "random direction 2, along [1 0.07 0.37], 61° from pointing at a bonded neighbour", "unit_vector": [0.925, 0.066, 0.375], "atoms_near_its_line": [{"element": "Hf", "ahead_Å": 1.02, "aside_Å": 1.87}, {"element": "O", "ahead_Å": 2.08, "aside_Å": 2.05}, {"element": "O", "ahead_Å": 2.26, "aside_Å": 1.94}, {"element": "O", "ahead_Å": 2.78, "aside_Å": 0.88}, {"element": "Hf", "ahead_Å": 3.69, "aside_Å": 0.97}, {"element": "O", "ahead_Å": 4.7, "aside_Å": 1.95}]}, "threshold_displacement_energy_in_r²SCAN": {"for_any_lasting_damage": {"eV": 26.0, "between_eV": [24.8, 27.1]}, "for_a_vacancy_and_an_interstitial": {"eV": 26.0, "between_eV": [24.8, 27.1]}, "about": "Each is the middle of the two kicks that it lies between. The second needs an empty site: one that is left over when as many sites as possible are each given an atom of their own, within 0.8 of their shortest bond, or 0.65 for an atom of another element that has a nearer site. The second is usually sought up to three times the first, or 153 eV. The first also counts switched bonds and swapped atoms, if they cost over 0.5 eV. Either counts damage among any of the crystal's elements, and not only the struck one."}, "kicks_tried_in_r²SCAN": [{"kick_eV": 11.9, "outcome": "no damage: the crystal healed", "farthest_move_of_the_struck_atom_Å": 1.71, "most_kinetic_energy_of_another_atom_eV": 1.6, "fs": 61, "steps": 32, "drift_in_energy_as_percent_of_the_kick": 1.2}, {"kick_eV": 14.3, "outcome": "no damage: the crystal healed", "farthest_move_of_the_struck_atom_Å": 1.93, "most_kinetic_energy_of_another_atom_eV": 1.9, "fs": 91, "steps": 46, "drift_in_energy_as_percent_of_the_kick": 1.6}, {"kick_eV": 17.2, "outcome": "no damage: the crystal healed", "farthest_move_of_the_struck_atom_Å": 2.23, "most_kinetic_energy_of_another_atom_eV": 2.3, "fs": 95, "steps": 57, "drift_in_energy_as_percent_of_the_kick": 1.3}, {"kick_eV": 20.6, "outcome": "no damage: the crystal healed", "farthest_move_of_the_struck_atom_Å": 2.51, "most_kinetic_energy_of_another_atom_eV": 1.7, "fs": 169, "steps": 85, "drift_in_energy_as_percent_of_the_kick": 1.6}, {"kick_eV": 24.8, "outcome": "no damage: the crystal healed", "farthest_move_of_the_struck_atom_Å": 2.72, "most_kinetic_energy_of_another_atom_eV": 2.1, "fs": 393, "steps": 144, "drift_in_energy_as_percent_of_the_kick": 1.5}, {"kick_eV": 27.1, "outcome": "damage (empty sites: 1 O; atoms between sites or sharing one: 1 O; atoms that are shifted, but keep their neighbours: 1 O)", "farthest_move_of_the_struck_atom_Å": 3.72, "most_kinetic_energy_of_another_atom_eV": 2.7, "stored_energy_eV": 5.12, "fs": 661, "steps": 226, "drift_in_energy_as_percent_of_the_kick": 1.8}, {"kick_eV": 29.7, "outcome": "damage (empty sites: 1 O; atoms between sites or sharing one: 2 O)", "farthest_move_of_the_struck_atom_Å": 3.89, "most_kinetic_energy_of_another_atom_eV": 3.8, "stored_energy_eV": 4.95, "fs": 637, "steps": 219, "drift_in_energy_as_percent_of_the_kick": 2.1}], "course_of_the_weakest_damaging_kick_in_r²SCAN": {"kick_eV": 27.1, "columns": ["fs", "the struck atom's distance from its site, Å", "its kinetic energy, eV", "the cell's potential energy, eV"], "rows": [[2.49, 0.45, 26.09, 1.02], [3.74, 0.67, 24.98, 2.12], [5.64, 0.99, 22.69, 4.37], [8.29, 1.41, 18.43, 8.36], [12.77, 2.02, 13.09, 12.67], [19.17, 2.62, 2.43, 20.52], [28.56, 2.56, 5.73, 15.39], [42.1, 2.33, 5.82, 14.3], [62.23, 2.73, 2.59, 18.91], [95.34, 2.79, 0.45, 19.37], [138.47, 3.14, 0.2, 16.3], [210.56, 3.65, 0.09, 14.3], [311.8, 3.49, 0.39, 13.07], [469.3, 3.59, 0.11, 11.33]], "highest_potential_energy": {"eV": 20.52, "as_percent_of_the_kick": 76, "fs": 19.2, "the_struck_atom's_distance_from_its_site_Å": 2.62}, "most_kinetic_energy_of_another_atom": {"element": "O", "eV": 2.68, "fs": 19.2}, "closest_approaches_Å": {"Hf–Hf": 2.91, "Hf–O": 1.48, "O–O": 1.22}, "error_of_the_PAW_files_for_two_free_atoms_that_close_as_percent_of_the_kick": {"Hf–O": 0.5, "O–O": 0.4}}, "what_it_leaves_in_r²SCAN": {"kick_eV": 27.1, "the_struck_atom_ends": "on another site of its own element, 3.5 Å from its start", "empty_sites": [{"element": "O", "from_the_struck_atom's_site_Å": 2.92}], "atoms_out_of_place": 2, "those_atoms": [{"atom": "another O (number 95)", "moved_Å": 2.31, "nearest_site": "O", "from_that_site_Å": 1.45, "from_the_nearest_empty_site_or_its_periodic_image_Å": 5.49, "neighbours_Å": [["Hf", 2.04], ["Hf", 2.09], ["Hf", 2.17]]}, {"atom": "another O (number 105)", "moved_Å": 0.93, "nearest_site": "O", "from_that_site_Å": 0.93, "from_the_nearest_empty_site_or_its_periodic_image_Å": 5.3, "neighbours_Å": [["Hf", 2.09], ["Hf", 2.09], ["Hf", 2.11]], "note": "It keeps the neighbours that it started with."}], "atoms_that_took_a_like_atom's_site": 2, "stored_energy_eV": 5.12, "stored_as_percent_of_the_kick": 19}, "energies_by_method": {"about": "Single points in VASP, without spin, on the r²SCAN structures from the kick of 27.1 eV, each less the perfect cell's energy in the same method. They show how far the methods agree on the energies behind the threshold, and aren't thresholds themselves.", "potential_energy_of_its_highest_frame": {"r²SCAN": {"eV": 20.52}, "PBEsol": {"eV": 19.65, "percent_over_r²SCAN": -4.3}, "RPBE": {"eV": 20.31, "percent_over_r²SCAN": -1.0}, "HSE06": {"eV": 20.2, "percent_over_r²SCAN": -1.6}, "with_other_settings": {"r²SCAN on four k-points": {"eV": 20.52, "percent_over_r²SCAN": 0.0}}, "the_methods_agree_on_its_sign": true}, "energy_stored_in_the_relaxed_damage": {"r²SCAN": {"eV": 5.12}, "PBEsol": {"eV": 4.9, "percent_over_r²SCAN": -4.4}, "RPBE": {"eV": 4.96, "percent_over_r²SCAN": -3.1}, "HSE06": {"eV": 5.28, "percent_over_r²SCAN": 3.0}, "with_other_settings": {"r²SCAN on four k-points": {"eV": 5.12, "percent_over_r²SCAN": 0.0}}, "the_methods_agree_on_its_sign": true}, "spin": "In r²SCAN, a start from parallel moments on the atoms around the damage finds no lower state with spin."}, "projectiles_from_r²SCAN's_threshold_for_any_damage": {"about": "The least energy with which each could hand a free atom of this element 26.0 eV, in one head-on collision. These aren't a real ion's thresholds: it loses energy on its way in and pushes on several atoms at once, but in a compound can hand on more by way of another element's atom.", "ions_eV": {"H": 117.0, "He": 40.6, "B": 27.0, "F": 26.2, "Ar": 31.8, "As": 44.8, "Xe": 67.1}, "electron_keV": 163.0}, "repeats": [{"method": "r²SCAN as above, in steps of 9.5% down to half the threshold, to see whether the search had passed over a window of damage", "kicks_that_left_no_damage_eV": [13.1, 14.3, 15.7, 17.2, 18.8, 20.6, 22.6, 24.8], "kicks_that_left_damage_eV": []}], "structures": {"about": "Lengths are in Å, positions are Cartesian, and atoms are counted from 0.", "primitive_cell": {"symbols": ["Hf", "Hf", "Hf", "Hf", "O", "O", "O", "O", "O", "O", "O", "O"], "cell": [[5.0915, 0.0, -0.0104], [0.0, 5.1587, 0.0], [-0.8572, 0.0, 5.1976]], "positions": [[0.4599, 0.216, 4.1151], [3.7744, 4.9427, 1.0721], [3.3457, 2.7954, 3.6709], [0.8885, 2.3634, 1.5163], [0.2476, 3.8289, 0.1092], [3.9866, 1.3299, 5.078], [4.4152, 1.2495, 2.4792], [-0.181, 3.9092, 2.708], [2.0543, 0.856, 0.8077], [2.1799, 4.3027, 4.3795], [2.6085, 3.4354, 1.7807], [1.6257, 1.7234, 3.4065]]}, "struck_atom_of_the_primitive_cell": 4, "supercell_in_primitive_vectors": [[2, 0, 2], [1, -1, -2], [2, 2, 0]], "struck_atom_of_the_supercell": {"number": 4, "starts_at": [0.249, 3.829, 0.11]}, "supercell_after_the_kick_of_27.1_eV": {"symbols": ["Hf", "Hf", "Hf", "Hf", "O", "O", "O", "O", "O", "O", "O", "O", "Hf", "Hf", "Hf", "Hf", "O", "O", "O", "O", "O", "O", "O", "O", "Hf", "Hf", "Hf", "Hf", "O", "O", "O", "O", "O", "O", "O", "O", "Hf", "Hf", "Hf", "Hf", "O", "O", "O", "O", "O", "O", "O", "O", "Hf", "Hf", "Hf", "Hf", "O", "O", "O", "O", "O", "O", "O", "O", "Hf", "Hf", "Hf", "Hf", "O", "O", "O", "O", "O", "O", "O", "O", "Hf", "Hf", "Hf", "Hf", "O", "O", "O", "O", "O", "O", "O", "O", "Hf", "Hf", "Hf", "Hf", "O", "O", "O", "O", "O", "O", "O", "O", "Hf", "Hf", "Hf", "Hf", "O", "O", "O", "O", "O", "O", "O", "O", "Hf", "Hf", "Hf", "Hf", "O", "O", "O", "O", "O", "O", "O", "O", "Hf", "Hf", "Hf", "Hf", "O", "O", "O", "O", "O", "O", "O", "O", "Hf", "Hf", "Hf", "Hf", "O", "O", "O", "O", "O", "O", "O", "O", "Hf", "Hf", "Hf", "Hf", "O", "O", "O", "O", "O", "O", "O", "O", "Hf", "Hf", "Hf", "Hf", "O", "O", "O", "O", "O", "O", "O", "O", "Hf", "Hf", "Hf", "Hf", "O", "O", "O", "O", "O", "O", "O", "O", "Hf", "Hf", "Hf", "Hf", "O", "O", "O", "O", "O", "O", "O", "O"], "cell": [[8.4685, 0.0, 10.3744], [6.806, -5.1587, -10.4056], [10.183, 10.3175, -0.0208]], "positions": [[0.47, 0.22, 4.14], [3.89, 5.11, 0.99], [3.36, 2.68, 3.83], [0.69, 2.22, 1.43], [2.4, 1.89, -1.78], [3.99, 1.3, 5.15], [4.38, 1.24, 2.54], [-0.15, 3.86, 2.69], [2.15, 0.99, 0.7], [2.16, 4.24, 4.33], [0.27, 3.78, 0.13], [1.68, 1.74, 3.24], [6.37, 0.22, -1.1], [9.73, 4.94, -4.14], [9.3, 2.78, -1.54], [6.85, 2.36, -3.7], [6.2, 3.84, -5.09], [9.95, 1.32, -0.14], [10.37, 1.24, -2.74], [5.78, 3.93, -2.5], [8.01, 0.84, -4.4], [8.16, 4.32, -0.85], [8.58, 3.43, -3.44], [7.59, 1.73, -1.79], [5.59, 0.2, 4.13], [8.89, 4.98, 1.06], [8.43, 2.82, 3.65], [5.97, 2.36, 1.49], [5.38, 3.87, 0.09], [9.04, 1.35, 5.04], [9.49, 1.28, 2.44], [4.54, 3.87, 2.58], [7.12, 0.86, 0.82], [7.23, 4.31, 4.35], [7.66, 3.47, 1.76], [6.66, 1.78, 3.41], [4.68, 0.22, 9.32], [8.0, 4.95, 6.26], [7.62, 2.74, 8.85], [5.15, 2.35, 6.75], [4.5, 3.8, 5.3], [8.15, 1.29, 10.28], [8.66, 1.24, 7.64], [4.07, 3.91, 7.89], [6.3, 0.84, 6.01], [6.45, 4.29, 9.56], [6.86, 3.42, 6.96], [5.87, 1.72, 8.61], [5.53, 5.39, 4.12], [8.84, 10.07, 1.03], [8.48, 7.96, 3.66], [6.02, 7.56, 1.53], [5.33, 8.99, 0.11], [9.08, 6.49, 5.06], [9.56, 6.46, 2.43], [4.9, 9.07, 2.69], [7.14, 6.02, 0.8], [7.31, 9.48, 4.33], [7.7, 8.58, 1.78], [6.73, 6.88, 3.42], [11.52, 0.2, -1.1], [14.8, 4.94, -4.14], [14.38, 2.79, -1.54], [11.92, 2.37, -3.7], [11.27, 3.79, -5.13], [15.06, 1.31, -0.13], [15.45, 1.24, -2.74], [10.88, 3.89, -2.52], [13.06, 0.83, -4.42], [13.22, 4.3, -0.85], [13.68, 3.38, -3.46], [12.67, 1.71, -1.81], [10.63, 0.25, 4.07], [13.96, 4.96, 1.04], [13.52, 2.79, 3.67], [11.08, 2.38, 1.48], [10.44, 3.84, 0.09], [14.16, 1.34, 5.08], [14.58, 1.22, 2.47], [9.99, 3.94, 2.68], [12.26, 0.86, 0.79], [12.34, 4.28, 4.39], [12.79, 3.46, 1.76], [11.79, 1.77, 3.37], [10.14, 0.06, 9.18], [13.11, 4.96, 6.26], [12.67, 2.79, 8.85], [10.19, 2.4, 6.69], [9.55, 3.86, 5.28], [13.29, 1.36, 10.28], [13.79, 1.32, 7.66], [9.13, 3.94, 7.89], [11.34, 0.92, 5.95], [11.45, 4.2, 9.75], [11.91, 3.51, 7.0], [11.92, -0.35, 8.26], [11.51, 5.39, -1.13], [14.69, 10.1, -4.02], [14.27, 8.06, -1.6], [11.96, 7.47, -3.79], [11.3, 9.0, -5.14], [15.03, 6.53, -0.14], [15.46, 6.38, -2.73], [10.92, 9.02, -2.55], [13.01, 5.83, -4.4], [12.89, 8.84, -0.23], [13.81, 8.26, -3.79], [12.67, 6.84, -1.92], [10.66, 5.4, 4.08], [13.95, 10.05, 1.13], [13.53, 7.97, 3.74], [11.18, 7.62, 1.45], [10.36, 9.0, 0.08], [14.18, 6.49, 5.09], [14.58, 6.42, 2.47], [10.0, 9.09, 2.7], [12.29, 6.08, 0.75], [12.3, 9.41, 4.53], [12.66, 8.85, 2.12], [11.86, 6.85, 3.36], [9.77, 5.34, 9.32], [13.08, 10.1, 6.31], [12.65, 7.98, 8.86], [10.2, 7.52, 6.71], [9.6, 9.0, 5.31], [13.32, 6.5, 10.27], [13.74, 6.43, 7.68], [9.14, 9.05, 7.91], [11.41, 6.08, 5.97], [11.47, 9.45, 9.58], [11.88, 8.64, 7.04], [10.97, 6.81, 8.63], [15.69, 0.19, 4.11], [19.03, 4.94, 1.04], [18.59, 2.79, 3.65], [16.15, 2.35, 1.52], [15.51, 3.82, 0.1], [19.24, 1.3, 5.03], [19.73, 1.28, 2.46], [15.1, 3.9, 2.68], [17.3, 0.72, 0.91], [17.45, 4.31, 4.32], [17.89, 3.38, 1.73], [16.87, 1.73, 3.41], [16.56, 5.4, -1.11], [19.9, 10.09, -4.16], [19.46, 7.96, -1.56], [16.98, 7.55, -3.7], [16.37, 9.0, -5.11], [20.09, 6.49, -0.14], [20.55, 6.42, -2.71], [16.02, 9.05, -2.51], [18.24, 6.12, -4.47], [18.3, 9.48, -0.85], [18.75, 8.6, -3.45], [17.77, 6.86, -1.82], [15.73, 5.38, 4.08], [19.04, 10.11, 1.03], [18.62, 7.95, 3.62], [16.15, 7.53, 1.47], [15.48, 9.05, 0.09], [19.26, 6.48, 5.01], [19.68, 6.41, 2.44], [15.11, 9.05, 2.71], [17.3, 5.99, 0.81], [17.48, 9.49, 4.32], [17.88, 8.59, 1.72], [16.89, 6.9, 3.38], [14.93, 5.37, 9.26], [18.23, 10.11, 6.24], [17.8, 7.97, 8.83], [15.33, 7.53, 6.7], [14.67, 9.01, 5.31], [18.42, 6.49, 10.21], [18.81, 6.39, 7.62], [14.22, 9.07, 7.89], [16.48, 6.01, 5.98], [16.55, 9.44, 9.54], [17.04, 8.61, 6.94], [16.07, 6.89, 8.57], [20.84, 5.34, 4.06], [24.13, 10.08, 1.04], [23.66, 7.99, 3.69], [21.24, 7.53, 1.48], [20.62, 8.99, 0.06], [24.36, 6.48, 5.03], [24.74, 6.38, 2.44], [20.18, 9.09, 2.64], [22.4, 6.01, 0.79], [22.56, 9.56, 4.3], [22.98, 8.58, 1.75], [21.95, 6.92, 3.42]]}}, "run_times": ["r²SCAN relaxation of the crystal's own cell in VASP (12 atoms): 1,256 s on 16 vCPUs (AMD EPYC).", "r²SCAN relaxation in VASP (192 atoms): 913 s on 32 vCPUs (AMD EPYC).", "a leg of a r²SCAN trajectory in VASP, 17 runs (192 atoms): 2,711 to 7,383 s each on 32 vCPUs (AMD EPYC, Intel Xeon).", "r²SCAN relaxation after a trajectory, in VASP, 2 runs (192 atoms): 827 to 1,102 s each on 32 vCPUs (AMD EPYC).", "single points in VASP (r²SCAN, PBEsol, RPBE), 3 runs (192 atoms): 351 to 432 s each on 32 vCPUs (AMD EPYC, Intel Xeon).", "single point in VASP (r²SCAN), 4 runs (192 atoms): 400 to 1,182 s each on 32 vCPUs (AMD EPYC, Intel Xeon).", "single points in VASP (r²SCAN, HSE06), 3 runs (192 atoms): 2,107 to 2,518 s each on 32 vCPUs (AMD EPYC).", "r²SCAN single point in VASP, with Bader's charges by critic2 (192 atoms): 284 s on 32 vCPUs (AMD EPYC)."]}